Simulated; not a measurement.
{"formula": "ZnAs4", "space_group": "P2_1/c", "property": "band gap", "method": {"name": "HSE06, without phonons or spin–orbit coupling", "program": "dft", "known_error": "In our tests HSE06 closed several narrow gaps, of up to 0.3 eV, and an optical one of 0.75 eV. A zero can also be false where the real crystal has a lower symmetry."}, "caution": "The crystal's structure or ground state is in some doubt; see the notes after the results.", "values": {"band_gap_eV": 0.0}, "structure": {"cell": {"a": 5.299, "b": 5.388, "c": 7.799, "beta": 99.02}, "sites": [["Zn", "2a", 0, 0, 0], ["As", "4e", 0.2187, 0.2049, 0.7496], ["As", "4e", 0.386, 0.6332, 0.0915]], "relaxed_in": "r²SCAN", "starting_structure": "a calculated one from the Open Quantum Materials Database"}, "ground_state": {"method": "r²SCAN", "program": "dft", "energy_above_hull_meV_per_atom": 76, "band_gap_eV": 0.0, "magnetic_order": "none"}, "notes_on_the_results": {"notes": ["The valence and conduction bands overlap, by at least 0.06 eV.", "The remaining notes are on the crystal's structure and ground state.", "Another structure of this formula, one built by analogy with a form of MgAs₄, in space group P4_12_12, lies 8 meV per atom below the crystal."]}, "run_times": {"this_property": ["HSE06 single point with band energies (10 atoms, 75 k-points, bands at 5 k-points): 30 s on 16 vCPUs (AMD EPYC)."]}}